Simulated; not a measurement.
{"formula": "KCN", "space_group": "Pmmn", "property": "relaxed structure and ground state", "method": {"name": "PBE+D3", "program": "dft", "in_general": "The crystal is relaxed with density functional theory in a plane-wave PAW code, using PBE+D3, with spin. That is PBE, a GGA functional, with the D3(BJ) correction for dispersion forces. DFT starts from a learned potential's guess (PET-MAD or PET-OMat) where that lies near the starting structure, and from the starting structure too where the guess goes far. A few collinear magnetic orders are tried wherever a moment survives, and the relaxation keeps the starting symmetry unless such an order lowers it. All this is at 0 K, for perfectly ordered crystals, without zero-point energy, spin–orbit coupling or a Hubbard U.", "caveats": ["At room temperature it is cubic, with its CN ions oriented at random. This is the ordered orthorhombic form that it takes when cold."]}, "structure": {"origin_choice": 2, "cell": {"a": 4.161, "b": 6.108, "c": 5.306}, "sites": [["K", "2a", 0.25, 0.25, 0.2287], ["C", "2b", 0.25, 0.75, 0.36], ["N", "2b", 0.25, 0.75, 0.1382]], "relaxed_in": "PBE+D3", "starting_structure": "a calculated one from the Materials Cloud three-dimensional crystals database, as copied in the data set Massive Atomic Diversity", "before_relaxation": {"space_group": "Pmmn", "origin_choice": 2, "cell": {"a": 4.145, "b": 6.061, "c": 5.267}, "sites": [["K", "2a", 0.25, 0.25, 0.2275], ["C", "2b", 0.25, 0.75, 0.3602], ["N", "2b", 0.25, 0.75, 0.1366]]}}, "values": {"volume_Å3_per_atom": 22.47, "density_g_per_cm3": 1.6, "formation_energy_eV_per_atom": -0.299, "band_gap_eV": 5.14, "least_direct_gap_eV": 5.4, "magnetic_order": "none"}, "notes_on_the_results": {"notes": ["Relaxed KCN: space group Pmmn, 6 atoms in the primitive cell, 22.47 Å³ per atom, 1.60 g/cm³", "Neighbours: K has 4 N (2 at 2.85 and 2 at 3.09 Å) and 4 C (2 at 3.01 and 2 at 3.13 Å) [2 more C at 3.75 Å]. C has 1 N at 1.18 Å and 4 K (2 at 3.01 and 2 at 3.13 Å). N has 1 C at 1.18 Å and 4 K (2 at 2.85 and 2 at 3.09 Å).", "Formation energy: −0.299 eV per atom, from bcc K (space group Im-3m), graphite (space group P6_3/mmc) and N₂ molecules.", "Magnetism: no moments survive from a start with parallel spins.", "Band gap (PBE+D3): 5.14 eV, indirect, from the zone-boundary point k = (0, 0, 0.5) to Γ. The least direct gap is 5.40 eV, at a point near k = (0, 0, 0.25). Here k is in the reciprocal axes of the conventional cell."]}, "run_times": {"this_calculation": ["PBE+D3 single point, 2 runs (6 atoms): 2 s (280 k-points) and 3 s (72 k-points, spin-polarised) on 4 vCPUs (AMD EPYC).", "PBE+D3 relaxation (6 atoms, 72 k-points, 6 steps): 7 s on 4 vCPUs (AMD EPYC).", "PBE+D3 single point with band energies, 2 runs (6 atoms, 72 k-points): 2 s (bands at 25 k-points) and 3 s (bands at 111 k-points) on 4 vCPUs (AMD EPYC).", "s-dftd3, D3 dispersion energies at several volumes (6 atoms): 1 s on 4 vCPUs (AMD EPYC).", "Together these used 72 vCPU-seconds."]}}